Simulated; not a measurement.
{"formula": "C13H10BrN3O", "space_group": "P-1", "property": "effective masses", "method": {"name": "r²SCAN+rVV10 without spin–orbit coupling or phonons, as the bare bands' conductivity masses, averaged over each edge's carriers at 300 K", "program": "The DFT code and BoltzTraP2 26.3.1"}, "notes": ["A carrier's mass is the harmonic mean over directions.", "The distance to the next band is the least at one k-point, among the states within 0.1 eV of the edge.", "A density-of-states mass gives the effective density of states at 300 K, and can lie under the conductivity mass where a band isn't parabolic.", "Values are capped at 50 mₑ. A heavier mass is only rough, and the interpolation's noise can make it far too light.", "Coordinates of k are in the reciprocal axes of the conventional cell.", "The remaining notes are on the crystal's structure and ground state.", "In a crystal of molecules, the gap in r²SCAN+rVV10 was typically 35 to 45% narrower than by G₀W₀ in our tests."], "structure": {"cell": {"a": 4.003, "b": 10.297, "c": 14.474, "alpha": 107.14, "beta": 90.78, "gamma": 98.67}, "sites": [["C", "2i", 0.0242, 0.4197, 0.3417], ["C", "2i", 0.0518, 0.7809, 0.6106], ["C", "2i", 0.1046, 0.354, 0.4088], ["C", "2i", 0.1719, 0.3083, 0.0151], ["C", "2i", 0.1989, 0.6471, 0.7386], ["C", "2i", 0.2468, 0.3611, 0.9385], ["C", "2i", 0.2329, 0.1771, 0.01], ["C", "2i", 0.2583, 0.9985, 0.6157], ["C", "2i", 0.2726, 0.84, 0.694], ["C", "2i", 0.3927, 0.2849, 0.858], ["C", "2i", 0.3765, 0.1004, 0.9291], ["C", "2i", 0.3672, 0.9264, 0.2316], ["C", "2i", 0.4622, 0.1548, 0.8535], ["H", "2i", 0.0892, 0.1269, 0.4983], ["H", "2i", 0.0632, 0.3684, 0.0786], ["H", "2i", 0.1975, 0.463, 0.9421], ["H", "2i", 0.1717, 0.1358, 0.0696], ["H", "2i", 0.2623, 0.5932, 0.7888], ["H", "2i", 0.1935, 0.9834, 0.2074], ["H", "2i", 0.2779, 0.4049, 0.4715], ["H", "2i", 0.2257, 0.8581, 0.2676], ["H", "2i", 0.4563, 0.327, 0.7989], ["H", "2i", 0.4259, -0.0019, 0.9243], ["O", "2i", 0.317, 0.1078, 0.5957], ["N", "2i", 0.0468, 0.8799, 0.5646], ["N", "2i", 0.3492, 0.7786, 0.7574], ["N", "2i", 0.3963, 0.973, 0.6953], ["Br", "2i", 0.2323, 0.6043, 0.3593]], "relaxed_in": "r²SCAN+rVV10", "starting_structure": "a measured one from the Crystallography Open Database"}, "values": {"electron_mass_mₑ": 19, "electron_masses_by_direction_mₑ": {"at 7° from the normal to the bc plane": 8.9, "at 5° from b": 21, "normal to the ab plane": "over 50"}, "electron_density_of_states_mass_mₑ": 9.0, "effective_density_of_conduction_states_at_300_K_per_cm3": 6.8e+20, "conduction_bottom_at": "zone-boundary point k = (0, 0.5, 0)", "distance_to_the_next_conduction_band_eV": 0.12, "hole_mass_mₑ": 8.3, "hole_masses_by_direction_mₑ": {"at 16° from the normal to the bc plane": 4.4, "at 16° from b": 7.9, "normal to the ab plane": "over 50"}, "hole_density_of_states_mass_mₑ": 8.7, "effective_density_of_valence_states_at_300_K_per_cm3": 6.5e+20, "valence_top_at": "near k = (0.1, 0.17, 0.33)", "distance_to_the_next_valence_band_eV": 0.0}, "ground_state": {"method": "r²SCAN+rVV10", "program": "dft", "energy_above_hull_meV_per_atom": 238, "magnetic_order": "none"}, "notes_on_the_results": {"notes": ["Electrons, whose edge lies at the zone-boundary point k = (0, 0.5, 0): 8.94 mₑ at 7° from the normal to the bc plane, 21.4 at 5° from b and 810 normal to the ab plane, with a harmonic mean of 18.8. Their density-of-states mass, with all bands and valleys, is 9.05 mₑ. At the edge's own wavevector, the next band lies 0.13 eV higher. Among the states within 0.1 eV of the edge, that vertical distance falls to about 0.12 eV.", "Holes, whose edge lies at a point near k = (0.1, 0.17, 0.33): 4.38 mₑ at 16° from the normal to the bc plane, 7.93 at 16° from b and 150 normal to the ab plane, with a harmonic mean of 8.31. Their density-of-states mass, with all bands and valleys, is 8.75 mₑ. At the edge's own wavevector, the next band lies 0.07 eV lower. Among the states within 0.1 eV of the edge, that vertical distance falls to zero.", "The remaining notes are on the crystal's structure and ground state.", "Its volume ends 7% smaller than in the measured structure from which it began. The calculation leaves out thermal and zero-point expansion."], "on_the_method": {"known_error": "We have no test on crystals of molecules or on bands as narrow as its electrons' and holes', whose masses depend strongly on the functional, and whose real carriers often hop as small polarons."}}, "run_times": {"this_property": ["r²SCAN+rVV10 single point with band energies, 5 runs (56 atoms, 24 k-points): from 12 s (bands at 1 k-point) to 51 s (bands at 320 k-points) on 16 vCPUs (AMD EPYC), summing to 2.8 min.", "BoltzTraP2, band interpolation and Boltzmann transport (56 atoms, 5 bands, 325 irreducible k-points): 3 s on 4 vCPUs (AMD EPYC).", "Together these used 44 vCPU-minutes."]}}